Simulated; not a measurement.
{"formula": "Li2YbGeO2S2", "space_group": "C2", "property": "refractive index and optical absorption", "method": {"name": "r²SCAN with spin–orbit coupling, by independent particles, with the shift that would give HSE06's gap without the coupling, and without excitons, local fields or phonons", "program": "dft"}, "notes": ["Optical spectrum by independent particles, in the DFT code with r²SCAN and spin–orbit coupling, on the structure that r²SCAN relaxed, without excitons, local fields or phonons. Each transition is smeared by 0.1 eV, which limits how well an onset is placed.", "The remaining notes are on the crystal's structure and ground state.", "r²SCAN binds trivalent Yb too weakly, by about 0.6 eV for each Yb atom beyond its usual error, and divalent YbCl₂ by 0.4, in our tests against measurement.", "r²SCAN puts ytterbium's filled 4f states too high, so the real gap may be much wider than r²SCAN's.", "The ground state's two gaps alone don't show whether spin–orbit coupling has inverted the bands.", "With spin–orbit coupling a gap in r²SCAN is usually too narrow, unless the bands are inverted, so it needn't be nearer the real one than the gap without."], "caution": "Some of these results are doubtful; see the notes after them.", "values": {"refractive_index_at_589_nm": null, "onset_of_direct_absorption_at_1_per_μm_eV": null}, "structure": {"cell": {"a": 9.262, "b": 5.567, "c": 5.669, "beta": 121.02}, "sites": [["Li", "4c", 0.2457, 0, 0.669], ["Yb", "2a", 0, 0.0643, 0], ["Ge", "2b", 0, 0.4458, 0.5], ["O", "4c", 0.1263, 0.2648, 0.4194], ["S", "4c", 0.148, 0.6872, 0.8578]], "relaxed_in": "r²SCAN", "starting_structure": "a calculated one from the Open Quantum Materials Database"}, "ground_state": {"method": "r²SCAN", "program": "dft", "energy_above_hull_meV_per_atom": 117, "magnetic_order": "none"}, "notes_on_the_results": {"notes": ["Since the unshifted direct gap with the coupling is so narrow, none of the figures in these notes is given as a value.", "Every transition is moved up by 1.89 eV, which without the coupling would make the least direct gap 2.36 eV, as in HSE06. The coupling narrows r²SCAN's least direct gap by 0.36 eV, to 0.11 eV, which the shift makes 2.00 eV. It narrows r²SCAN's band gap by 0.34 eV, and the same change turns the 2.30 eV in HSE06 into 1.96 eV.", "Averaged over polarisations, absorption reaches 1 per μm (10⁴ cm⁻¹) at 2.00 eV, which is 0.04 eV above the band gap of 1.96 eV, and 10 per μm at 2.32 eV. At 589 nm (2.10 eV) it is 2.8 per μm. The value at 589 nm is rough: near that height above the edge, a sum on this k-mesh without the coupling is up to 40% off the converged absorption. The absorption that is given below without the coupling is the converged one.", "The polarisations' onsets lie close together: their spread, from where one reaches 1 per μm to where all do, is 0.04 eV.", "Up to 9 eV, the mean ε₂, smoothed by 0.1 eV, has peaks of 5.5 at 2.6 eV, 1.5 at 3.6 eV and 6.9 at 8.4 eV.", "With the ions held, the mean permittivity is 4.91 in the static limit, for a long-wave index of 2.22 and a birefringence of 0.080. At 589 nm the mean refractive index is 2.68 (2.61 at 11° from c, 2.71 at 42° from a and 2.72 along b), with a birefringence of 0.106. That photon's energy lies above the direct gap, so the index there is the real part of a complex one, and can change fast with the wavelength. The mean index rises by 0.1702 from 656 to 486 nm, for an Abbe number of 9.9, which doesn't count, since the crystal absorbs at or near those wavelengths.", "Sunlight (AM1.5G) offers 15.6 mA/cm² above the band gap of 1.96 eV, of which a film 500 nm thick on a mirror, with no reflection at its front, absorbs 14.1. With only the radiative loss of a perfect absorber with that gap, the film's efficiency would be 21.4%.", "Without the coupling, by the same functional and shift, absorption would reach 1 per μm at 2.51 eV, which is 0.21 eV above its band gap of 2.30 eV; the spread between polarisations would be 0.08 eV; the index at 589 nm would be 2.28; the film's efficiency would be 12.1%.", "The shift exceeds the unshifted direct gap with the coupling, so the strength of the absorption near the edge is uncertain. With the coupling the unshifted direct gap is under 0.15 eV. In this sum one k-point at so narrow a gap stands for its whole cell of the mesh, or is missed, so the absorption near the edge and the permittivity can be out several times over. r²SCAN misplaces the f levels of Yb, so the transitions from or to them are unreliable."], "on_the_method": {"known_error": "Our tests don't cover a spectrum that fails its checks."}}, "run_times": {"this_property": ["r²SCAN single point (8 atoms, 72 k-points): 9 s on 4 vCPUs (Intel Xeon).", "HSE06 single point with band energies (8 atoms, 5×5×5 k-mesh, bands at 7 k-points): 88 s on 16 vCPUs (Intel Xeon).", "r²SCAN+SOC single point with band energies (8 atoms, 5×5×5 k-mesh, with a search for the band edges over many further k-points): 12 s on 16 vCPUs (Intel Xeon).", "r²SCAN+SOC single point with independent-particle optics (8 atoms, 200 k-points, 5,400-point k-mesh for the optics, 64 empty bands): 75 min on 16 vCPUs (Intel Xeon).", "r²SCAN single point with independent-particle optics (8 atoms, 200 k-points, 5,400-point k-mesh for the optics, 66 bands): 1.9 min on 16 vCPUs (Intel Xeon).", "r²SCAN single point with independent-particle optics (8 atoms, 288 k-points, 66 bands, k·p interpolation between the k-points): 96 s on 4 vCPUs (Intel Xeon).", "Together these used 21 vCPU-hours."]}}